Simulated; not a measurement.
{"material": "amorphous B₈₀C₂₀ at 1.972 g/cm³", "family": "covalent amorphous films", "design": {"base": "B", "second": "C", "second_percent": 20, "third": null, "third_percent": 0, "fourth": null, "fourth_percent": 0, "packing": 75}, "nominal_atomic_percent": {"B": 80.0, "C": 20.0}, "method": "One cell of this glass, which learned potentials quenched from the melt and DFT then relaxed. One cell's values scatter about the glass's. Springs hindered gas molecules from forming while it was hot, and where there is Si they also hinder any O from bonding to C or H. The density is an input. So fast a quench leaves far more dangling bonds than a real film has, and the composition may really crystallise or unmix. VASP then calculated the cells in r²SCAN+rVV10 at one k-point, without spin. A cell counts as relaxed if no force is over 0.15 eV/Å. A learned potential proposes how the ions follow a strain or a field, and directions in which it slides are pinned. That can leave one cell's modulus a fifth too high. The moduli are Voigt's averages, an upper bound. Neighbours are counted within 0.4 Å of the sum of their covalent radii but not across four-membered rings, and their means are over the atoms other than hydrogen. The mean bond length averages each kind of bond's median, and leaves out bonds to hydrogen. The formation energy is from the elements' crystals and molecules, whose runs had their own cutoff and k-meshes, with no correction. The electrons' responses are plain r²SCAN's. The spectrum is of independent electrons on a finer mesh, with the empty bands raised by HSE06's shift. The index is at 633 nm, from ε∞ in a finite field, with that spectrum's dispersion. A defect's absorption can pull a cell's index below √ε∞.", "check_against_measurements": {"summary": "Against measurements on deposited films, at their measured densities, this method's mean error, and its root-mean-square error in a change, were: Young's modulus 15% high and 31% (9 cases, and 4 with no value); index 31% high and 76% (10 cases, and 7 with no value); dielectric constant κ 4% low and 23% (13 cases, and 1 with no value). Over amorphous materials of all sorts, they were 1% high and 2% for 50 bond lengths, and 1% high and 13% for 53 coordination numbers. The index did no better than predicting no change. No formation energy or thermal conductivity was compared.", "properties": {"Young's modulus": {"bar": "missed, with an error in a change of 31%, against a bar of 22% and 143% for predicting no change", "least_change_taken_as_resolved": "37%"}, "dielectric constant κ": {"bar": "missed, with an error in a change of 23%, against a bar of 15% and 40% for predicting no change", "least_change_taken_as_resolved": "27%"}, "mean bond length": {"bar": "missed, with an error in a change of 2.7% among films, against a bar of 2% and 22% for predicting no change", "least_change_taken_as_resolved": "4%"}, "mean coordination number": {"bar": "missed, with an error in a change of 13% (15% among films), against a bar of 10% and 69% for predicting no change", "least_change_taken_as_resolved": "17%"}}, "failed": {"refractive index": "an error in a change of 76%, against a bar of 3.5% and 18% for predicting no change"}}, "atoms_in_the_cell": {"B": 80, "C": 20}, "density_g_per_cm3": 1.972, "mean_coordination": 5.08, "mean_bond_length_angstrom": 1.733, "formation_energy_ev_per_atom": 0.336, "pressure_gpa": -2.406, "hse06_gap_between_levels_at_gamma_ev": 1.045, "failures": ["It gave no elastic constants. The learned potential, which proposes the ions' moves, kept sliding into other minima.", "It gave no response to a field. Its ε∞ was very uneven or far too large, as a level in the gap can make it, and is left out."], "structure_from_the_learned_potential": {"cubic_cell_side_angstrom": 9.763, "positions_angstrom": {"B": [[6.224, 5.335, 0.38], [8.68, 0.554, 7.271], [2.089, 5.898, 2.354], [7.197, 0.96, 9.279], [0.337, 5.131, 8.959], [3.249, 3.756, 3.61], [9.341, 1.359, 3.647], [4.346, 1.201, 3.113], [5.855, 3.59, 6.74], [3.092, 4.331, 8.008], [2.405, 0.304, 7.668], [1.22, 7.299, 2.726], [0.488, 8.348, 1.672], [3.485, 4.8, 2.215], [6.649, 5.4, 2.16], [4.198, 1.819, 8.864], [5.127, 2.424, 5.684], [1.108, 8.765, 7.686], [0.627, 4.025, 4.526], [6.545, 6.89, 3.168], [5.09, 4.838, 1.573], [9.138, 7.314, 0.5], [6.026, 0.48, 4.664], [9.458, 4.202, 3.04], [0.527, 5.184, 1.756], [9.358, 0.194, 2.144], [5.741, 5.229, 6.886], [9.689, 8.885, 5.99], [6.199, 3.672, 2.648], [2.225, 0.857, 0.571], [2.523, 5.227, 3.884], [0.861, 9.708, 0.806], [0.707, 3.362, 1.819], [4.643, 8.318, 3.873], [2.245, 5.123, 6.665], [7.616, 9.451, 1.711], [4.155, 7.365, 5.235], [4.27, 2.157, 1.693], [6.642, 2.078, 6.913], [1.931, 4.35, 9.342], [2.049, 2.827, 8.428], [2.742, 3.164, 2.039], [0.755, 5.499, 3.561], [2.361, 6.987, 4.189], [1.152, 0.411, 6.348], [7.123, 4.009, 9.352], [6.604, 2.35, 0.405], [3.438, 2.128, 6.16], [8.728, 8.199, 2.201], [9.047, 8.687, 7.834], [0.594, 2.824, 7.283], [8.147, 3.244, 0.811], [0.412, 8.53, 9.336], [6.839, 9.607, 3.213], [0.565, 5.694, 7.281], [7.931, 5.022, 0.848], [0.107, 1.305, 0.72], [2.87, 1.323, 2.079], [7.88, 4.103, 2.379], [0.468, 3.381, 8.964], [0.163, 7.337, 6.849], [2.064, 4.472, 1.219], [7.744, 1.08, 4.418], [7.427, 4.112, 7.595], [5.352, 3.847, 9.658], [9.259, 4.246, 7.565], [2.028, 2.482, 3.458], [7.811, 1.234, 2.649], [4.775, 2.449, 7.389], [2.729, 9.758, 4.838], [3.247, 5.738, 5.442], [1.479, 7.274, 8.28], [6.076, 5.188, 8.493], [4.989, 6.023, 5.551], [2.286, 3.343, 6.764], [3.767, 2.368, 4.433], [1.995, 5.73, 8.34], [9.356, 0.748, 5.393], [4.815, 2.996, 3.222], [0.765, 4.199, 6.195]], "C": [[5.266, 9.704, 3.494], [4.973, 2.32, 0.345], [3.19, 8.292, 4.457], [0.068, 1.468, 6.739], [5.471, 6.985, 4.338], [2.809, 1.122, 3.71], [9.627, 2.742, 0.553], [0.739, 6.977, 4.205], [0.216, 7.566, 5.331], [0.445, 2.76, 3.485], [2.794, 0.637, 6.24], [9.347, 5.754, 0.543], [4.719, 4.123, 8.009], [7.241, 2.604, 1.979], [7.659, 9.403, 0.16], [6.565, 1.628, 5.393], [8.43, 8.369, 9.28], [7.418, 8.165, 2.865], [7.41, 1.182, 7.835], [2.718, 1.287, 8.911]]}}, "structure_relaxed_by_dft": {"cubic_cell_side_angstrom": 9.763, "positions_angstrom": {"B": [[6.259, 5.306, 0.428], [8.674, 0.708, 7.381], [2.153, 5.868, 2.378], [7.045, 0.922, 9.295], [0.345, 5.158, 8.971], [3.253, 3.706, 3.576], [9.29, 1.405, 3.716], [4.339, 1.11, 3.11], [5.767, 3.567, 6.731], [3.112, 4.395, 8.022], [2.232, 0.302, 7.649], [1.129, 7.211, 2.61], [0.51, 8.216, 1.46], [3.506, 4.733, 2.207], [6.631, 5.361, 2.208], [4.104, 1.833, 8.831], [5.064, 2.47, 5.636], [0.997, 8.736, 7.806], [0.615, 3.98, 4.548], [6.619, 6.855, 3.143], [5.063, 4.847, 1.528], [9.067, 7.327, 0.537], [6.108, 0.309, 4.717], [9.482, 4.188, 3.041], [0.539, 5.216, 1.779], [9.313, 0.168, 2.117], [5.951, 5.2, 6.886], [0.124, 9.13, 5.282], [6.244, 3.6, 2.732], [2.189, 0.866, 0.582], [2.651, 5.217, 3.895], [0.821, 9.732, 0.864], [0.749, 3.357, 1.825], [4.628, 8.32, 3.87], [2.233, 5.158, 6.68], [7.583, 9.405, 1.76], [4.226, 7.175, 5.116], [4.35, 2.16, 1.718], [6.687, 2.057, 6.855], [1.945, 4.37, 9.364], [2.058, 2.854, 8.453], [2.704, 3.145, 2.029], [0.731, 5.479, 3.61], [2.321, 6.977, 3.901], [1.113, 0.493, 6.189], [7.159, 4.011, 9.395], [6.612, 2.413, 0.409], [3.388, 2.108, 6.101], [8.765, 8.2, 2.185], [9.011, 8.91, 8.062], [0.624, 2.857, 7.316], [8.189, 3.264, 0.851], [0.427, 8.476, 9.471], [6.867, 9.56, 3.296], [0.571, 5.717, 7.248], [7.951, 5.0, 0.89], [0.041, 1.299, 0.763], [2.923, 1.334, 2.031], [7.911, 4.082, 2.411], [0.48, 3.412, 8.986], [0.396, 7.365, 6.754], [2.069, 4.478, 1.221], [7.694, 1.013, 4.522], [7.421, 4.273, 7.609], [5.369, 3.851, 9.682], [9.27, 4.278, 7.573], [2.021, 2.413, 3.436], [7.845, 1.221, 2.687], [4.486, 2.574, 7.365], [2.724, 9.669, 4.827], [3.115, 5.858, 5.448], [1.533, 7.311, 8.319], [6.089, 5.153, 8.558], [5.399, 6.168, 5.645], [2.317, 3.36, 6.786], [3.763, 2.341, 4.405], [1.99, 5.762, 8.349], [9.252, 0.853, 5.44], [4.9, 2.88, 3.282], [0.778, 4.201, 6.2]], "C": [[5.274, 9.646, 3.505], [4.962, 2.316, 0.312], [3.199, 8.189, 4.378], [0.095, 1.501, 6.808], [5.563, 6.936, 4.347], [2.816, 1.055, 3.684], [9.645, 2.751, 0.564], [0.752, 6.943, 4.134], [0.305, 7.715, 5.242], [0.452, 2.734, 3.509], [2.733, 0.636, 6.197], [9.336, 5.76, 0.553], [4.773, 4.241, 7.982], [7.265, 2.567, 1.993], [7.451, 9.381, 0.231], [6.408, 1.521, 5.467], [8.295, 8.386, 9.327], [7.457, 8.116, 2.882], [7.323, 1.233, 7.897], [2.655, 1.256, 8.905]]}}, "run_times": ["melt and quenches on learned NEPs in LAMMPS, and an anneal on PET-MAD-S 1.6, 6 runs (100 atoms): 3,590 to 4,437 s each on 4 vCPUs (AMD EPYC).", "r²SCAN+rVV10 relaxation in VASP, 6 runs (100 atoms): 479 to 974 s each on 16 vCPUs (AMD EPYC, Intel Xeon).", "r²SCAN response to a field in VASP, with no result, 2 runs: 41 to 2,541 s each on 16 vCPUs (AMD EPYC).", "r²SCAN+rVV10 elastic constants in VASP, 4 runs (100 atoms): 710 to 1,193 s each on 16 vCPUs (AMD EPYC, Intel Xeon).", "HSE06 levels in VASP, 4 runs (100 atoms): 29 to 69 s each on 16 vCPUs (AMD EPYC, Intel Xeon).", "r²SCAN optical spectrum in VASP, 4 runs (100 atoms): 140 to 256 s each on 16 vCPUs (AMD EPYC, Intel Xeon).", "r²SCAN response to a field in VASP, 2 runs (100 atoms): 1,014 to 1,369 s each on 16 vCPUs (AMD EPYC).", "r²SCAN+rVV10 force constants in VASP, 2 runs (100 atoms): 345 to 526 s each on 16 vCPUs (AMD EPYC, Intel Xeon).", "r²SCAN+rVV10 elastic constants in VASP, with no result, 2 runs: 261 to 419 s each on 16 vCPUs (AMD EPYC, Intel Xeon)."]}